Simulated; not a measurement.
{"formula": "BiSnBS4", "space_group": "P2_1", "property": "point defect", "of": {"defect": "interstitial H"}, "method": {"name": "HSE06 supercell at one k-point, with the atoms held where r²SCAN+rVV10 left them after a search in PBEsol, and corrected for its size", "program": "VASP 6.6.1, with our DFT code for the band gap and the permittivities, and pydefect 0.10.1 for the correction", "known_error": "Hydrogen's levels were 0.09 eV from measured ones on average in eight semiconductors."}, "notes": ["Charges from +1 to −1 were calculated, in a supercell of 56 atoms whose images lie 11.2 Å apart. There, at one mean-value k-point, away from Γ, VASP relaxed twelve defect structures with PBEsol, and then, with r²SCAN+rVV10, the best at each charge that the defect held. A relaxation stops, often at its first step in the second functional, once it is predicted to gain under 4 meV more in the first or 8 meV in the second, and that gain is counted. One that runs out of steps may have up to 50 meV left. The size correction (after Kumagai and Oba) uses a static permittivity of 11 to 56 by axis.", "Only its likeliest places were calculated, so a lower one may have been missed. Only the nearest neighbours are listed, so longer bonds may be left out.", "The remaining notes are on the crystal's structure and ground state.", "Without spin–orbit coupling, the gap in r²SCAN+rVV10 of a compound of Pb, Bi or Po can be far wider than the real one, as it is in PbTe and Bi₂Te₃.", "With spin–orbit coupling a gap in r²SCAN+rVV10 is usually too narrow, so it needn't be nearer the real one than the gap without."], "values": {"host_band_gap_eV": 2.05, "stable_charges": [1, -1], "transition_levels": [{"charges": "+1/-1", "above_valence_band_eV": 1.16, "below_conduction_band_eV": 0.89}]}, "structure": {"cell": {"a": 5.979, "b": 6.267, "c": 9.124, "beta": 107.63}, "sites": [["Bi", "2a", 0.1919, 0, 0.355], ["Sn", "2a", 0.2301, 0.0724, 0.9426], ["B", "2a", 0.3468, 0.4963, 0.3032], ["S", "2a", 0.0651, 0.4929, 0.3398], ["S", "2a", 0.0967, 0.4801, 0.9218], ["S", "2a", 0.4931, 0.251, 0.2826], ["S", "2a", 0.5035, 0.7403, 0.2988]], "relaxed_in": "r²SCAN+rVV10", "starting_structure": "a guess, made by putting other elements into another crystal's structure, and relaxing or resizing it with learned potentials"}, "ground_state": {"method": "r²SCAN+rVV10", "program": "our DFT code", "energy_above_hull_meV_per_atom": 0, "magnetic_order": "none"}, "notes_on_the_results": {"notes": ["VASP then ran HSE06 on four of the defect's structures and on the perfect cell, with the atoms held. Those are the states that were stable in r²SCAN or might become so, and the hybrid hasn't tested any other charge. The valence-band top is the perfect cell's highest level, moved by r²SCAN's step from its k-point to the true top, and the gap of 2.1 eV is HSE06's by our DFT code. These values leave out spin–orbit coupling, which narrows the ground state's gap by 0.18 eV.", "As the Fermi level rises through the gap, the defect's charge goes from +1 to −1. (+1/−1) lies 1.16 eV above the valence-band top and 0.89 eV below the conduction-band bottom. It takes more than one electron at once (negative U), and there the charge 0 lies 0.60 eV higher.", "Counting from the valence-band top, the study from r²SCAN+rVV10's energies, in the same gap, has (+1/−1) at 1.13 eV.", "At a charge of +1, it has 1 S at 1.35 Å. At a charge of −1, it has 1 B at 1.22 Å."]}, "run_times": {"this_property": ["Our DFT code, r²SCAN single point, 2 runs (14 atoms): 10 s (30 k-points) and 26 s (120 k-points) on 4 vCPUs (AMD EPYC).", "Our DFT code, r²SCAN single point with band energies (14 atoms, 30 k-points, bands at 100 k-points): 16 s on 16 vCPUs (AMD EPYC).", "Our DFT code, r²SCAN single point with band energies, 2 runs (14 atoms, 30 k-points): 22 s (bands at 35 k-points) and 26 s (bands at 40 k-points) on 4 vCPUs (AMD EPYC).", "Our DFT code, HSE06 single point with band energies (14 atoms, 30 k-points, bands at 5 k-points): 88 s on 16 vCPUs (AMD EPYC).", "Our DFT code, r²SCAN single point with band energies (14 atoms, 60 k-points, bands at 4 k-points): 20 s on 4 vCPUs (AMD EPYC).", "Our DFT code, r²SCAN DFPT Γ-point phonons, permittivity and Born charges with their ground state (14 atoms, 60 k-points, further k-points of its own for the field's response): 61 s on 16 vCPUs (AMD EPYC).", "Our DFT code, r²SCAN DFPT Γ-point phonons with their ground state (14 atoms, 200 k-points): 87 s on 16 vCPUs (AMD EPYC).", "pydefect, finite-size charge corrections, 17 runs: 2 to 3 s each on 4 vCPUs (AMD EPYC), summing to 38 s.", "Its runs, timed or not, include those on the perfect crystal, and the semilocal search for the defect's structures."]}}